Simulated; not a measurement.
{"material": "amorphous Si₀.₆Zn₀.₄O₁.₆ on 4H-SiC", "family": "amorphous insulators on GaN and silicon carbide", "design": {"channel": "4H-SiC", "host": "Si", "guest": "Zn", "share": 0.4, "nitrogen": 0}, "what": "one cell of amorphous Si₀.₆Zn₀.₄O₁.₆", "formula": "Zn19O75Si28", "method": "Quenched from the melt with the learned potential PET-MAD, which also gave the vibrations, and relaxed with its cell in r²SCAN (our DFT code). The gap with vibrations is from one snapshot, so its difference from the gap at rest is noisy. A gap is at Γ. It passes over one filled level for every 20 anions, and up to as many empty ones that are spread over fewer than ten atoms. The optical permittivity is from r²SCAN in VASP.", "check_against_measurements": {"summary": "Barriers for holes were compared with 18 photoemission values from three groups, mostly of simple oxides on GaN. A change of insulator within one group's values was 0.63 eV off, against 1.03 eV for predicting no change, but among the metal oxides alone it was hardly better than predicting no change. Barriers for electrons failed the same check (1.6 eV off, no better than no change), and oxynitrides, the interface's own dipole and the other properties are unchecked.", "properties": {"barrier for holes": {"bar": "missed, with an error in a change of 0.63 eV, where 0.5 was allowed and predicting no change gives 1.03", "least_change_taken_as_resolved": "0.65 eV"}}, "failed": {"barrier for electrons": "an error in a change of 1.63 eV, against a bar of 0.50 and 1.60 for predicting no change"}}, "known_limit": "Against 12 measured cases on GaN and SiC, ten of this method's conduction edges were within about 0.8 eV, as often high as low. MgO's was about 3 eV too low, and that of an oxide of Al and Ti 1.5 eV too high. So a change in the barrier for electrons between insulators was no better than predicting none.", "caveats": ["By our own rule, a cell is partly crystallised if its cations' strongest Bragg peak is over half a perfect crystal's. Glassy ones have 0.15 to 0.4 of it, and some lie between.", "The hybrid's gaps of these glasses can miss those of real films by about 2 eV either way. Silica's is 9.9 eV against a measured 8.9 (Afanas'ev and Stesmans, 2000), and MgO's barriers on GaN are 2.3 eV for holes and 0.1 for electrons, against a measured 1.2 and 2.8 (Supardan and colleagues, 2019)."], "quench_ps": 14.1, "partly_crystallised": false, "density_g_cm3": 3.029, "optical_permittivity_zz": 2.447, "gap_ev": {"r2scan": 3.628, "hse06": 4.903, "dielectric_dependent_pbe0": 7.322, "dielectric_dependent_pbe0_with_vibrations": 7.096}, "cations": {"Si": {"anions_around": 4.0, "median_bond_angstrom": 1.621}, "Zn": {"anions_around": 4.053, "median_bond_angstrom": 1.999}}, "largest_force_left_ev_angstrom": 0.044, "structure_from_learned_potential": {"lattice_angstrom": [[12.118, 0.0, 0.0], [0.0, 12.118, 0.0], [0.0, 0.0, 12.118]], "sites_fractional": [["O", 0.8869, 0.9375, 0.087], ["O", 0.5599, 0.568, 0.2985], ["O", 0.2603, 0.5304, 0.0839], ["O", 0.654, 0.6557, 0.8245], ["Si", 0.6055, 0.7792, 0.8619], ["O", 0.1797, 0.8499, 0.4975], ["O", 0.6349, 0.1948, 0.8133], ["Si", 0.3312, 0.5472, 0.5439], ["Si", 0.9657, 0.0506, 0.4673], ["Zn", 0.275, 0.7543, 0.3865], ["O", 0.7226, 0.2462, 0.6173], ["O", 0.2216, 0.2597, 0.5625], ["O", 0.8129, 0.6003, 0.4072], ["Si", 0.7997, 0.9345, 0.6279], ["O", 0.0896, 0.6078, 0.9779], ["Si", 0.2919, 0.0178, 0.7642], ["O", 0.0482, 0.9835, 0.3866], ["Zn", 0.47, 0.9238, 0.6707], ["O", 0.3488, 0.3061, 0.7762], ["Si", 0.7332, 0.1688, 0.7254], ["O", 0.9749, 0.3342, 0.2232], ["O", 0.8248, 0.8306, 0.7074], ["O", 0.2916, 0.7128, 0.9795], ["Si", 0.6135, 0.5255, 0.8293], ["O", 0.6343, 0.6321, 0.5523], ["O", 0.9958, 0.4807, 0.3883], ["Si", 0.4077, 0.7589, 0.0338], ["O", 0.1201, 0.4717, 0.7085], ["O", 0.7131, 0.1107, 0.2374], ["O", 0.2553, 0.5225, 0.8716], ["Si", 0.2223, 0.5986, 0.9777], ["Zn", 0.2816, 0.0094, 0.0417], ["O", 0.7404, 0.0393, 0.6879], ["O", 0.4935, 0.056, 0.2765], ["Si", 0.8187, 0.4258, 0.9553], ["Zn", 0.0196, 0.8587, 0.0279], ["O", 0.9392, 0.7469, 0.9467], ["O", 0.9351, 0.3786, 0.699], ["Si", 0.2347, 0.5595, 0.2121], ["O", 0.1304, 0.3069, 0.3776], ["Zn", 0.4902, 0.8817, 0.2593], ["O", 0.3744, 0.8708, 0.1002], ["O", 0.2325, 0.0386, 0.884], ["O", 0.2074, 0.0876, 0.6821], ["Zn", 0.467, 0.2022, 0.8123], ["O", 0.7131, 0.8667, 0.549], ["Zn", 0.9187, 0.2703, 0.1002], ["O", 0.0428, 0.1327, 0.5421], ["Si", 0.0541, 0.3946, 0.306], ["O", 0.9547, 0.5784, 0.8011], ["Si", 0.7267, 0.3239, 0.5084], ["Si", 0.177, 0.9506, 0.4119], ["O", 0.249, 0.9119, 0.3083], ["O", 0.5098, 0.5145, 0.907], ["O", 0.4589, 0.3019, 0.1916], ["O", 0.9465, 0.5587, 0.5827], ["Si", 0.2163, 0.5611, 0.7462], ["Si", 0.9864, 0.502, 0.695], ["O", 0.7648, 0.0743, 0.9879], ["O", 0.3089, 0.8944, 0.7162], ["O", 0.6255, 0.4097, 0.5065], ["O", 0.4968, 0.7795, 0.9379], ["O", 0.9279, 0.3597, 0.9077], ["O", 0.2502, 0.4602, 0.482], ["Si", 0.2414, 0.3324, 0.4467], ["Zn", 0.2284, 0.7834, 0.6325], ["O", 0.4606, 0.2781, 0.963], ["O", 0.578, 0.8296, 0.7419], ["O", 0.7732, 0.332, 0.0407], ["Zn", 0.6717, 0.6628, 0.3882], ["Zn", 0.3877, 0.1741, 0.2866], ["O", 0.5825, 0.4867, 0.7036], ["Si", 0.4578, 0.6376, 0.2502], ["Si", 0.8913, 0.5139, 0.4639], ["Si", 0.9469, 0.2881, 0.7958], ["O", 0.9765, 0.1448, 0.0233], ["O", 0.15, 0.4682, 0.2478], ["O", 0.8758, 0.5408, 0.9985], ["O", 0.7057, 0.2454, 0.4026], ["O", 0.875, 0.1125, 0.3923], ["O", 0.2975, 0.6716, 0.5195], ["O", 0.5024, 0.925, 0.519], ["Si", 0.1751, 0.1323, 0.5611], ["Zn", 0.081, 0.0927, 0.8887], ["O", 0.6061, 0.9379, 0.1497], ["Si", 0.619, 0.9112, 0.4608], ["Zn", 0.4009, 0.4126, 0.8763], ["O", 0.456, 0.5151, 0.513], ["O", 0.6232, 0.8228, 0.3606], ["O", 0.5666, 0.1478, 0.0851], ["Zn", 0.6877, 0.7383, 0.655], ["O", 0.0688, 0.232, 0.7999], ["O", 0.4197, 0.7489, 0.3122], ["O", 0.3242, 0.5283, 0.6762], ["O", 0.3541, 0.2969, 0.3832], ["O", 0.9045, 0.973, 0.5568], ["O", 0.4616, 0.6694, 0.1193], ["O", 0.8519, 0.1958, 0.7841], ["O", 0.2028, 0.6858, 0.2395], ["Si", 0.596, 0.0648, 0.1892], ["Si", 0.5765, 0.5142, 0.5731], ["Si", 0.893, 0.0423, 0.0003], ["Zn", 0.2027, 0.2964, 0.7393], ["O", 0.4193, 0.0605, 0.7615], ["O", 0.837, 0.394, 0.4965], ["O", 0.1735, 0.6831, 0.7396], ["O", 0.6752, 0.031, 0.4324], ["O", 0.7081, 0.8378, 0.9237], ["O", 0.954, 0.9834, 0.8916], ["O", 0.3463, 0.1413, 0.1095], ["Si", 0.9644, 0.6173, 0.9296], ["Si", 0.4496, 0.2244, 0.0827], ["O", 0.1486, 0.9233, 0.0721], ["O", 0.3579, 0.5422, 0.2708], ["Si", 0.7439, 0.1232, 0.3675], ["Zn", 0.6819, 0.2097, 0.9722], ["Zn", 0.2198, 0.8314, 0.1734], ["Zn", 0.4602, 0.4142, 0.3048], ["Zn", 0.8581, 0.8491, 0.8561], ["Zn", 0.7282, 0.9149, 0.0592], ["O", 0.7227, 0.4538, 0.8667], ["O", 0.234, 0.0646, 0.4625]]}, "structure_after_r2scan": {"lattice_angstrom": [[11.949, -0.087, -0.135], [-0.087, 11.967, -0.171], [-0.135, -0.171, 12.382]], "sites_fractional": [["O", 0.8997, 0.947, 0.0862], ["O", 0.5551, 0.5617, 0.3043], ["O", 0.2511, 0.5205, 0.0769], ["O", 0.6599, 0.6605, 0.8297], ["Si", 0.6069, 0.7839, 0.8659], ["O", 0.1626, 0.8408, 0.4939], ["O", 0.6374, 0.1968, 0.813], ["Si", 0.3294, 0.5488, 0.5433], ["Si", 0.9619, 0.0534, 0.4711], ["Zn", 0.2668, 0.747, 0.3838], ["O", 0.726, 0.2469, 0.6211], ["O", 0.229, 0.2601, 0.5572], ["O", 0.8105, 0.5946, 0.4114], ["Si", 0.7983, 0.9349, 0.6264], ["O", 0.0899, 0.6128, 0.9705], ["Si", 0.2916, 0.019, 0.7628], ["O", 0.0395, 0.9846, 0.3884], ["Zn", 0.4679, 0.922, 0.6693], ["O", 0.3537, 0.3091, 0.7771], ["Si", 0.734, 0.1699, 0.7258], ["O", 0.9579, 0.3283, 0.2335], ["O", 0.8262, 0.8335, 0.7057], ["O", 0.2978, 0.7091, 0.9867], ["Si", 0.6149, 0.5297, 0.8306], ["O", 0.6353, 0.634, 0.5576], ["O", 0.0002, 0.4816, 0.3915], ["Si", 0.4171, 0.7543, 0.0412], ["O", 0.1201, 0.4705, 0.7084], ["O", 0.7126, 0.1134, 0.2424], ["O", 0.2585, 0.5261, 0.8673], ["Si", 0.2228, 0.5963, 0.9757], ["Zn", 0.2831, 0.0087, 0.037], ["O", 0.7361, 0.0389, 0.6859], ["O", 0.492, 0.052, 0.2682], ["Si", 0.8193, 0.4302, 0.9508], ["Zn", 0.025, 0.8618, 0.0221], ["O", 0.9389, 0.7544, 0.938], ["O", 0.9305, 0.3776, 0.699], ["Si", 0.2274, 0.5503, 0.2037], ["O", 0.1283, 0.302, 0.3745], ["Zn", 0.4909, 0.8755, 0.255], ["O", 0.3846, 0.8665, 0.1104], ["O", 0.2337, 0.0385, 0.8806], ["O", 0.2116, 0.0971, 0.6841], ["Zn", 0.4704, 0.2043, 0.812], ["O", 0.709, 0.8639, 0.5491], ["Zn", 0.9162, 0.2763, 0.0997], ["O", 0.0441, 0.1361, 0.5454], ["Si", 0.0491, 0.3902, 0.3077], ["O", 0.9518, 0.5806, 0.797], ["Si", 0.7263, 0.3216, 0.5139], ["Si", 0.1672, 0.9437, 0.4144], ["O", 0.2385, 0.9034, 0.3131], ["O", 0.515, 0.5196, 0.9112], ["O", 0.4668, 0.3002, 0.1919], ["O", 0.9479, 0.5572, 0.5833], ["Si", 0.2179, 0.5646, 0.7449], ["Si", 0.9852, 0.5019, 0.6939], ["O", 0.7732, 0.0836, 0.9946], ["O", 0.3024, 0.8959, 0.7083], ["O", 0.6279, 0.4106, 0.5182], ["O", 0.5036, 0.7778, 0.9468], ["O", 0.9305, 0.3661, 0.9054], ["O", 0.2481, 0.4597, 0.4781], ["Si", 0.2422, 0.3293, 0.4429], ["Zn", 0.2176, 0.7818, 0.6255], ["O", 0.4664, 0.2778, 0.9662], ["O", 0.5714, 0.8284, 0.7482], ["O", 0.7744, 0.3392, 0.0355], ["Zn", 0.669, 0.6591, 0.3952], ["Zn", 0.3892, 0.1735, 0.2786], ["O", 0.5754, 0.4941, 0.7073], ["Si", 0.4542, 0.631, 0.2504], ["Si", 0.8932, 0.5102, 0.4649], ["Si", 0.9487, 0.292, 0.7958], ["O", 0.9889, 0.1565, 0.0228], ["O", 0.1414, 0.4579, 0.239], ["O", 0.8748, 0.5496, 0.9927], ["O", 0.6909, 0.2419, 0.4112], ["O", 0.869, 0.1183, 0.4026], ["O", 0.2971, 0.6736, 0.5174], ["O", 0.4978, 0.9207, 0.5211], ["Si", 0.1786, 0.1323, 0.5625], ["Zn", 0.0853, 0.1031, 0.8856], ["O", 0.6158, 0.9327, 0.1508], ["Si", 0.6134, 0.9063, 0.4618], ["Zn", 0.4052, 0.4134, 0.8821], ["O", 0.4549, 0.5143, 0.5149], ["O", 0.6174, 0.8159, 0.3623], ["O", 0.5689, 0.1422, 0.0839], ["Zn", 0.6843, 0.7415, 0.6622], ["O", 0.0731, 0.2394, 0.8001], ["O", 0.4125, 0.7434, 0.3096], ["O", 0.3234, 0.5327, 0.6728], ["O", 0.3544, 0.2949, 0.3781], ["O", 0.9029, 0.9749, 0.558], ["O", 0.4693, 0.6626, 0.1235], ["O", 0.8554, 0.1938, 0.7856], ["O", 0.1969, 0.6783, 0.2318], ["Si", 0.5976, 0.0614, 0.1871], ["Si", 0.575, 0.5161, 0.5792], ["Si", 0.9031, 0.0513, 0.0024], ["Zn", 0.2061, 0.3005, 0.7348], ["O", 0.4224, 0.0586, 0.7641], ["O", 0.8408, 0.3868, 0.4933], ["O", 0.1721, 0.6862, 0.7374], ["O", 0.6695, 0.0254, 0.4292], ["O", 0.7111, 0.852, 0.9219], ["O", 0.9589, 0.9907, 0.8934], ["O", 0.3465, 0.142, 0.1048], ["Si", 0.9629, 0.6233, 0.9228], ["Si", 0.4544, 0.2233, 0.0822], ["O", 0.1595, 0.9165, 0.0702], ["O", 0.3528, 0.5331, 0.261], ["Si", 0.7369, 0.1225, 0.3716], ["Zn", 0.681, 0.211, 0.9706], ["Zn", 0.2261, 0.8269, 0.1745], ["Zn", 0.4642, 0.4118, 0.308], ["Zn", 0.8582, 0.8603, 0.8519], ["Zn", 0.7387, 0.9206, 0.0615], ["O", 0.7234, 0.4529, 0.86], ["O", 0.2326, 0.0548, 0.4701]]}, "run_times": ["r²SCAN and HSE06 on the channel's crystal in our DFT code (8 atoms): 8 s on 16 vCPUs (Intel Xeon).", "melt, quench and vibrations of the glass with PET-MAD, 6 runs (122 atoms): 2,697 to 2,878 s each on 4 vCPUs (AMD EPYC).", "r²SCAN relaxation of the glass in our DFT code, 6 runs (122 atoms): 126 to 571 s each on 16 vCPUs (AMD EPYC).", "levels of the glass in our DFT code, once with HSE06 and twice with dielectric-dependent PBE0, 6 runs (122 atoms): 327 to 567 s each on 16 vCPUs (AMD EPYC, Intel Xeon).", "melt and quench of the insulator on the channel with PET-MAD, 10 runs (297 atoms): 1,307 to 3,585 s each on 16 vCPUs (AMD EPYC).", "r²SCAN relaxation of the stack in our DFT code, 10 runs (393 atoms): 208 to 593 s each on 16 vCPUs (Intel Xeon)."]}